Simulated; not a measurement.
{"subject": "Diffusion of one Ta adatom on Ge(100)-(2×1), with one H on each dimer atom", "series": ["Adatoms on Ge(100)-(2×1), with one H on each dimer atom, in which the adatom changes"], "substrate": "The cell has Ge₅₆H₂₄ and one adatom, in 11.31 × 11.31 Å at 90°, and is 26.2 Å high. The slab was cut from the bulk crystal, with 7 atomic layers and an H-capped back. The lowest 2 layers and their H are held. Its lattice constants are r²SCAN+rVV10's. The clean slab was relaxed in each semilocal method, also from one random shake, which found nothing lower by over 0.02 eV.", "method": {"r²SCAN+rVV10": "Plane-wave PAW in the DFT code, with a cutoff of 510 eV (the middle of a smooth one), 2 × 2 k-points shifted off Γ, Gaussian smearing of 0.01 eV extrapolated to zero, and a dipole correction. Spin is collinear, with a free moment. Each site and saddle is converged to 0.03 eV/Å on DFT's own forces, and each saddle's DFT curvature along its path is negative or nearly zero, unless a doubt says otherwise. Forces had an SCF tolerance of 1e-6 eV an atom, which is looser than the default. Each energy had the default, and the program's search for lower electronic states.", "rev-vdW-DF2": "Converged in the same way in the same cell, with a cutoff of 510 eV. Its points began at r²SCAN+rVV10's, and it had no search of its own for other sites or paths.", "PBEsol": "Converged in the same way in the same cell, with a cutoff of 510 eV. Its points began at r²SCAN+rVV10's, and it had no search of its own for other sites or paths.", "HSE06+D3(BJ)": "Single points on r²SCAN+rVV10's structures, at 510 eV, with the search for lower electronic states. D3 has its published weights, under which its coefficients can jump along a path, so the barriers are HSE06's without it. Only each route's highest saddle was repeated.", "search": "The learned potential PET-MAD-S v1.6.0, corrected to this case's 400 r²SCAN+rVV10 points, proposed the structures. From 16 unlike places it found 42 sites and traced 209 paths between sites. Exchange with the surface's atoms isn't covered. Every energy here is DFT's, but which sites a saddle joins, and the stability of each point in other directions, rest on that corrected potential. Two uncorrected potentials also relaxed starts on and between the surface's caps. DFT tried 2 proposals of theirs, which gave a site under the lowest until then. Routes that stop at a minimum beneath the surface weren't sought.", "left_out": "The energies have no zero-point or thermal part, and no spin–orbit coupling. The cell is neutral, and the surface has no defects but those named."}, "known_errors": ["Against 87 measured barriers on flat faces, mostly of metals, r²SCAN+rVV10's median error is 26% (0.08 eV), more often too high than too low, which misses our mark of 20%. Between cases that share an adatom or a substrate and differ by over 0.1 eV, it has the right order in 169 of 186 pairs, with a mean error of 47% of the mean difference. The measurements have errors too, and those of different laboratories sometimes differ severalfold. Only 9 of them aren't on metals (Ge(001), Si(001), TiO2(110), graphene), and there the median error is 31% (0.09 eV), or 26% in PBEsol.", "Against 26 measured adsorption energies of metal atoms, nearly all on metals, r²SCAN+rVV10's median error is 26% (0.53 eV; always guessing the measured median gives 15%), and it binds too strongly in 21. That misses our mark of 10%.", "A harder search from other starts, begun on another potential, was made for 19 random cases of this sort (4 slower ones, on the less symmetric faces above all, had not ended, and may do worse). It changed 1 of 18 barriers by over 0.03 eV (+0.12 eV), and 3 more had a value in only one of the searches. Rearranged structures are only met by chance, and it met one over 0.1 eV below the usual search's lowest in 4 of those cases. In one its lowest site was 0.1 eV (3%) lower.", "Thicker or wider slabs of this sort weren't tried with an adatom."], "meanings": "An adsorption energy is from the clean slab and the free atom, and is negative where the atom binds. A barrier for hopping is the highest saddle on the lowest route that was found from the adatom's lowest site to a copy of it, less that site's energy. A structure counts as rearranged, and not as a site, if an atom of the slab has left its place, or if the adatom lies over 2 Å below where it would touch the slab from above (by covalent radii). Hydrogen isn't counted in that height, and at a site the hydrogens may have turned, and one may have left its atom, by up to 4.2 Å.", "doubts": ["Some of these results are doubtful; see the notes after them."], "energies_eV": {"adsorption energy": {"r²SCAN+rVV10": -5.051, "rev-vdW-DF2": -5.356, "PBEsol": -5.888, "HSE06+D3(BJ)": -4.914}, "adsorption energy in the rearranged structure": {"r²SCAN+rVV10": -5.544}}, "not_found": ["r²SCAN+rVV10 has no barrier for hopping in the easiest direction, as its search ended with no route whose site and highest saddle it had both matched to converged ones."], "agreement_between_methods": ["The adsorption energy spans 0.974 eV among these 4 methods, or 18% of their mean size.", "They agree on the sign of each energy that more than one of them gives."], "sites_and_saddles_in_r²SCAN+rVV10": {"lowest site": {"nearest_neighbours_A": "1 H at 1.76, 1 Ge at 2.53, 2 Ge at 2.56, 1 Ge at 2.63, 1 Ge at 2.73, 1 Ge at 2.82, 1 Ge at 3.01", "height_over_the_clean_slab's_outermost_atom_A": -1.21, "most_displaced_atom_of_the_slab": "H, by 2.99 Å, with its neighbours 1 Ta at 1.76 Å", "adatom's_Bader_charge_e": 1.35, "adatom's_Hirshfeld_moment_muB": 0.58, "cell's_moment_muB": 1.0, "highest_filled_and_lowest_empty_level_at_the_sampled_k_points_from_the_vacuum_eV": {"r²SCAN+rVV10": [-4.89, -4.14], "HSE06+D3(BJ)": [-5.06, -3.91]}, "atoms_around_the_adatom_A": "Ta 0.00 0.00 0.00; H 0.08 -0.47 1.70; Ge -0.18 2.52 0.00; Ge 2.55 -0.12 0.06; Ge -1.77 0.99 -1.57; Ge 1.21 -1.79 -1.50; Ge -2.58 -0.85 0.27; Ge -0.76 -2.71 -0.15; Ge -0.18 -0.30 -2.99; H -0.30 -3.30 1.19; H -1.35 3.48 0.35; H 3.50 -1.19 0.66"}, "rearranged structure": {"energy_over_the_lowest_site_eV": -0.493, "place": "beneath the surface", "nearest_neighbours_A": "1 H at 1.77, 1 H at 1.91, 1 Ge at 2.57, 1 Ge at 2.66, 1 Ge at 2.71, 2 Ge at 2.76, 1 Ge at 2.80, 1 Ge at 2.81, 1 Ge at 2.84", "height_over_the_clean_slab's_outermost_atom_A": -2.42, "most_displaced_atom_of_the_slab": "H, by 2.73 Å, with its neighbours 1 Ta at 1.77 Å", "adatom's_Bader_charge_e": 1.16, "adatom's_Hirshfeld_moment_muB": 0.47, "cell's_moment_muB": 1.0, "highest_filled_and_lowest_empty_level_at_the_sampled_k_points_from_the_vacuum_eV": {"r²SCAN+rVV10": [-4.38, -3.77]}, "atoms_around_the_adatom_A": "Ta 0.00 0.00 0.00; H 1.03 1.01 1.02; H -0.70 0.27 1.76; Ge 1.44 -1.54 1.49; Ge 1.46 1.38 -1.75; Ge -1.75 1.58 1.35; Ge -1.41 -1.54 -1.81; Ge 0.01 2.76 -0.15; Ge -2.79 -0.09 -0.26; Ge 2.80 -0.10 -0.16; Ge 0.02 -2.83 -0.16; Ge 0.01 -0.05 -3.16"}}, "clean_surface": {"band_edges_on_a_Γ_centred_2x2_mesh_from_the_vacuum_eV": {"r²SCAN+rVV10": [-4.9, -3.54], "HSE06+D3(BJ)": [-5.07, -3.34]}, "the_same_at_the_k_points_of_the_adatom's_runs,_which_can_miss_the_edges": {"r²SCAN+rVV10": [-4.93, -3.54], "HSE06+D3(BJ)": [-5.11, -3.32]}}, "free_atom": {"moment_muB": {"r²SCAN+rVV10": 3.0, "rev-vdW-DF2": 3.0, "PBEsol": 3.0, "HSE06+D3(BJ)": 3.0}}, "notes_on_the_results": {"doubts": ["The search in r²SCAN+rVV10 stopped at its limit of paths or time, with rival routes untraced, so a barrier may be too high.", "The search met a structure in which the atom has gone beneath the surface, or displaced or reacted with its atoms, and which is 0.49 eV lower in r²SCAN+rVV10. So any barriers are those of a metastable adatom, and the barrier to that structure, which wasn't calculated, may be lower.", "At the lowest site the atom lies within the top layers, with six or more of their atoms around it, so it is no ordinary adatom.", "At the lowest site one Ge–H bond has gone from 1.54 to 3.05 Å, with that H 1.76 Å from the adatom. So the adsorption energy includes a partial or whole reaction with the surface, and a hop may break and remake such bonds."]}, "run_times": ["r²SCAN+rVV10 relaxation of a clean slab (80 atoms): 104 s on 16 vCPUs (AMD EPYC).", "search for sites and paths on the learned potential PET-MAD-S v1.6.0 (81 atoms): 612 s on 8 vCPUs (AMD EPYC).", "r²SCAN+rVV10 single points that steer the search in the DFT code, 96 runs (81 atoms): 12 to 41 s each on one H100.", "search for sites and paths on the learned potential PET-MAD-S v1.6.0, corrected to the DFT points so far, 4 runs (81 atoms): 266 to 10,288 s each on 8 vCPUs (AMD EPYC).", "r²SCAN+rVV10 points that settle a minimum, and its search for lower states, in the DFT code, 10 runs (81 atoms): 31 to 60 s each on one H100.", "search for sites between the caps, on the learned potential PET-MAD-S v1.6.0 (81 atoms): 113 s on 16 vCPUs (Intel Xeon).", "search for sites between the caps, on the learned potential PET-OMat-S v1.0.0 (81 atoms): 124 s on 16 vCPUs (AMD EPYC).", "r²SCAN+rVV10 points that settle a saddle, and its search for lower states, in the DFT code, 26 runs (81 atoms): 27 to 140 s each on one H100.", "search for sites and paths on the learned potential PET-MAD-S v1.6.0, corrected to the DFT points so far, 12 runs (81 atoms): 3,708 to 18,000 s each on 16 vCPUs (AMD EPYC, Intel Xeon).", "r²SCAN+rVV10 single point of a clean slab, with the search for lower states, in the DFT code (80 atoms): 138 s on 16 vCPUs (AMD EPYC).", "r²SCAN+rVV10 states of a free atom in the DFT code (1 atoms): 64 s on 8 vCPUs (AMD EPYC).", "r²SCAN+rVV10 single point of a clean slab, for its band edges, in the DFT code (80 atoms): 9 s on one H200.", "rev-vdW-DF2 relaxation of a clean slab, 2 runs (80 atoms): 44 to 374 s each on 16 vCPUs (AMD EPYC 9755, Intel Xeon 6975P-C).", "rev-vdW-DF2 single point of a clean slab, with the search for lower states, in the DFT code (80 atoms): 160 s on 16 vCPUs (AMD EPYC).", "rev-vdW-DF2 states of a free atom in the DFT code (1 atoms): 44 s on 8 vCPUs (AMD EPYC).", "rev-vdW-DF2 points that settle a minimum, and its search for lower states, in the DFT code (81 atoms): 57 s on one H100.", "PBEsol relaxation of a clean slab, 2 runs (80 atoms): 28 to 129 s each on 16 vCPUs (Intel Xeon).", "PBEsol single point of a clean slab, with the search for lower states, in the DFT code (80 atoms): 98 s on 16 vCPUs (Intel Xeon).", "PBEsol states of a free atom in the DFT code (1 atoms): 22 s on 8 vCPUs (AMD EPYC).", "PBEsol points that settle a minimum, and its search for lower states, in the DFT code (81 atoms): 47 s on one H100.", "HSE06+D3(BJ) single point of a clean slab, with the search for lower states, in the DFT code (80 atoms): 1,901 s on 32 vCPUs (AMD EPYC 9755).", "HSE06+D3(BJ) states of a free atom in the DFT code (1 atoms): 63 s on 8 vCPUs (AMD EPYC).", "HSE06+D3(BJ) single point of a clean slab, for its band edges, in the DFT code (80 atoms): 112 s on 32 vCPUs (AMD EPYC 9755).", "HSE06+D3(BJ) single points, with the search for lower states, in the DFT code (81 atoms): 44 s on one H100."]}